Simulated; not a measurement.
{"formula": "HfSnSi2O7", "space_group": "C2", "property": "point defect", "of": {"defect": "V on Hf's site"}, "method": {"name": "HSE06 supercell at one k-point, with the atoms held where r²SCAN left them after a search in PBEsol, and corrected for its size", "program": "VASP 6.6.1, with our DFT code for the band gap and the permittivities, and pydefect 0.10.1 for the correction", "known_error": "Twelve levels of V to Ni in five semiconductors, none an oxide or halide, lay 0.2 eV too near the valence band on average and up to 0.75."}, "notes": ["Charges from +1 to −3 were calculated, in a supercell of 88 atoms whose images lie 10.6 Å apart. There, at one mean-value k-point, away from Γ, VASP relaxed 29 defect structures with PBEsol, and then, with r²SCAN, the best at each charge that the defect held. A relaxation stops, often at its first step in the second functional, once it is predicted to gain under 4 meV more in the first or 8 meV in the second, and that gain is counted. One that runs out of steps may have up to 50 meV left. The size correction (after Kumagai and Oba) uses a static permittivity of 11 to 68 by axis.", "Where V has a partly filled d or f shell, its levels are less sure, since its structures and spins come from semilocal functionals, and a hybrid too can misplace such a shell.", "Only the nearest neighbours are listed, so longer bonds may be left out.", "The remaining notes are on the crystal's structure and ground state.", "The gap in r²SCAN is typically 20 to 30% too narrow, by our tests."], "caution": "Some of these results are doubtful; see the notes after them.", "structure": {"cell": {"a": 7.013, "b": 8.667, "c": 4.661, "beta": 100.49}, "sites": [["Hf", "2a", 0, 0, 0], ["Sn", "2a", 0, 0.3931, 0], ["Si", "4c", 0.2111, 0.6812, 0.428], ["O", "2b", 0, 0.6268, 0.5], ["O", "4c", 0.1373, 0.1926, 0.2632], ["O", "4c", 0.1808, 0.8404, 0.2381], ["O", "4c", 0.2081, 0.0447, 0.7575]], "relaxed_in": "r²SCAN", "starting_structure": "a calculated one from the Open Quantum Materials Database"}, "values": {"host_band_gap_eV": 4.16, "stable_charges": [1, -1, -2, -3], "further_charges_may_be_stable": true, "transition_levels": [{"charges": "+1/-1", "above_valence_band_eV": 0.64, "below_conduction_band_eV": 3.53}, {"charges": "-1/-2", "above_valence_band_eV": 2.29, "below_conduction_band_eV": 1.87}, {"charges": "-2/-3", "above_valence_band_eV": 3.59, "below_conduction_band_eV": 0.57}]}, "ground_state": {"method": "r²SCAN", "program": "our DFT code", "energy_above_hull_meV_per_atom": 97, "magnetic_order": "none"}, "notes_on_the_results": {"notes": ["VASP then ran HSE06 on five of the defect's structures and on the perfect cell, with the atoms held. Those are the states that were stable in r²SCAN or might become so, with any other spin that lay lowest in PBEsol but that neither of the two could hold, and the hybrid hasn't tested any other charge. The valence-band top is the perfect cell's highest level, moved by r²SCAN's step from its k-point to the true top, and the gap of 4.2 eV is HSE06's by our DFT code. These values leave out spin–orbit coupling, which narrows the ground state's gap by 0.04 eV.", "As the Fermi level rises through the gap, the defect's charge goes from +1 to −1, then −2, then −3. (+1/−1) lies 0.64 eV above the valence-band top and 3.53 eV below the conduction-band bottom. It takes more than one electron at once, but there the charge 0 lies 0.01 eV higher, so near that a negative U isn't shown. (−1/−2) lies 2.29 eV above the valence-band top and 1.87 eV below the conduction-band bottom. (−2/−3) lies 3.59 eV above the valence-band top and 0.57 eV below the conduction-band bottom.", "Counting from the valence-band top, the study from r²SCAN's energies, in the same gap, has (+1/0) at 0.72 eV; (0/−1) at 1.17 eV; (−1/−2) at 2.42 eV; (−2/−3) at 3.42 eV.", "At a charge of +1, with two unpaired electrons and 51% of the atoms' spin on one V, it has 6 O at 1.87 to 2.22 Å, where Hf had 6 O at 2.04 to 2.19 Å. At a charge of −1, with two unpaired electrons and 98% of the atoms' spin on one V, it has 6 O at 1.98 to 2.16 Å, where Hf had 6 O at 2.04 to 2.19 Å. At a charge of −2, with three unpaired electrons and 99% of the atoms' spin on one V, it has 6 O at 2.10 to 2.23 Å, where Hf had 6 O at 2.04 to 2.19 Å. At a charge of −3, with four unpaired electrons and 81% of the atoms' spin on one V, it has 6 O at 2.10 to 2.25 Å, where Hf had 6 O at 2.04 to 2.19 Å.", "In r²SCAN another spin lay about as low at a charge of −3. The hybrid may not have been run with that spin, so such a charge may be more stable than it seems here.", "In the study in r²SCAN, the last electron at a charge of −3 is bound hardly more deeply, if at all, than one that traps itself in the perfect crystal, which gains 1.31 eV with its self-interaction avoided. So it may belong or pass to the host, and that charge may not be stable. HSE06 often makes so wide a gap too narrow, by a few tenths of an eV or, in the widest, by over 2 eV, so levels may lie further from one edge or both than is given, and one just inside the true gap may be missed."]}, "run_times": {"this_property": ["Our DFT code, r²SCAN single point (11 atoms, 75 k-points): 14 s on 4 vCPUs (Intel Xeon).", "Our DFT code, HSE06 single point (11 atoms, 36 k-points): 23 s on 16 vCPUs (AMD EPYC).", "Our DFT code, r²SCAN single point with band energies (11 atoms, 196 k-points, bands at 4 k-points): 20 s on 4 vCPUs (Intel Xeon).", "Our DFT code, r²SCAN DFPT Γ-point phonons, permittivity and Born charges with their ground state (11 atoms, 75 k-points, further k-points of its own for the field's response): 23 s on 16 vCPUs (AMD EPYC).", "pydefect, finite-size charge corrections, 35 runs: 2 to 4 s each on 4 vCPUs, summing to 91 s.", "Its runs, timed or not, include those on the perfect crystal, and the semilocal search for the defect's structures."]}}